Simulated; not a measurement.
{"formula": "FeIr", "space_group": "I4_1/amd", "property": "altermagnetism and spin splitting", "method": {"name": "r²SCAN", "program": "dft", "known_error": "Its classing of a given order agreed with a second analysis for all 137 antiferromagnets in our tests, so it is as sure as the calculated order and structure."}, "notes": ["The values leave out spin–orbit coupling.", "The remaining notes are on the crystal's structure and ground state.", "r²SCAN puts the magnetic metals Cr, Fe and Co too low in energy beside many of their compounds, so one that has been made can seem unstable, most of all where that element is among its competing phases.", "r²SCAN can give a metal moments that are too large, or that the real one lacks, and can choose the wrong order."], "caution": "The crystal's structure or ground state is in some doubt; see the notes after the results.", "structure": {"origin_choice": 2, "cell": {"a": 3.683, "c": 7.801}, "sites": [["Fe", "4a", 0, 0.75, 0.125], ["Ir", "4b", 0, 0.25, 0.375]], "relaxed_in": "r²SCAN", "starting_structure": "a calculated one from the Alexandria database"}, "values": {"is_altermagnet": false, "largest_spin_moment_within_a_sphere_μB": 3.05}, "ground_state": {"method": "r²SCAN", "program": "dft", "energy_above_hull_meV_per_atom": 104, "magnetic_order": "antiferromagnetic"}, "notes_on_the_results": {"notes": ["In the calculated order, spins are opposed in 3/4 of the Fe–Fe pairs at 2.68 Å and in half at 3.68 Å. The real crystal's pattern can be another.", "It isn't an altermagnet, since a translation takes one spin's atoms to the other's, which makes the two spins' bands the same at every k-point. None of the orders that were searched is one.", "The remaining notes are on the crystal's structure and ground state.", "The crystal lies 104 meV per atom above another structure of this formula, one built by analogy with a form of FeRh, in space group Pm-3m.", "In its magnetic order, a distortion strains the crystal by up to 1.1% and shifts atoms by up to 0.02 Å, which is averaged out in the structure that is given."]}}